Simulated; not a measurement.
{"formula": "Sr5Sn3", "space_group": "I4/mcm", "property": "surface energy and work function", "of": {"face": "(1 1 2)", "terminations": ["2 Sr, with Sr at 0.67 Å beneath it as cut", "Sr, with 2 Sr at 0.40 Å beneath it as cut"]}, "method": {"name": "r²SCAN on a slab", "program": "dft", "known_error": "In our r²SCAN tests, work functions were 0.2 eV too low on average and up to 0.7 (37 faces of 16 crystals), and five elements' mean surface energies within 21% of measurement; compounds' are untested."}, "notes": ["The surface stress is rough: in our test on one face of a metal, it went from 0.8 to 1.9 N/m with the mesh and the thickness.", "The cut breaks 12.9 Sr–Sn (3.37 to 4.11 Å) and 9.6 Sr–Sr (3.91 to 4.35 Å) bonds per nm², for the two new faces together.", "The slab's two sides differ, so its energy and stress are their means, and any pair of numbers is in the order of the terminations.", "The slab is bare and stoichiometric. A learned potential (PET-OMat) chose its cut and starting positions, from which r²SCAN relaxed it, with its middle held. A reconstruction may have been missed, and no other thickness was tried.", "The values leave out spin–orbit coupling."], "caution": "The crystal's structure or ground state is in some doubt; see the notes after the results.", "structure": {"cell": {"a": 8.608, "c": 16.438}, "sites": [["Sr", "4c", 0, 0, 0], ["Sr", "16l", 0.1787, 0.6787, 0.1401], ["Sn", "4a", 0, 0, 0.25], ["Sn", "8h", 0.3803, 0.8803, 0]], "relaxed_in": "r²SCAN", "starting_structure": "a measured one from the Crystallography Open Database", "slab": {"atoms": 48, "thickness_A": 14.7, "surface_cell": {"a": 10.23, "b": 12.17, "gamma": 90.0}}}, "values": {"mean_surface_energy_J_per_m2": 0.6, "work_function_eV": [2.2, 2.66], "mean_tensile_surface_stress_averaged_over_directions_N_per_m": 0.6, "outer_atoms_move_out_from_slab_middle_A": [{"Sr": -0.26}, {"Sr": -0.24}]}, "ground_state": {"method": "r²SCAN", "program": "dft", "energy_above_hull_meV_per_atom": 4, "magnetic_order": "none"}, "notes_on_the_results": {"notes": ["Another cut of this face gives 0.58 J/m².", "The remaining notes are on the crystal's structure and ground state.", "The ground state's bands, in r²SCAN, touch or overlap only slightly, and that functional can close a real gap.", "Spin–orbit coupling takes the ground state's density of states at the Fermi level from 0.17 to 0.12 per eV per atom."]}, "run_times": {"this_property": ["The learned potential PET-OMat, first guess at the structure, which DFT may not use (16 atoms): 8 s on 4 vCPUs (AMD EPYC).", "The learned potential PET-OMat, screening and relaxations of candidate slabs, 3 runs (at most 112 atoms): from 42 s (1 face) to 5.6 min (14 faces) on 16 vCPUs, summing to 8.2 min.", "r²SCAN relaxation in a fixed cell, 6 runs (cell with vacuum): from 37 s (32 atoms, 25 k-points, 4 steps) to 2.5 min (64 atoms, 12 k-points, 5 steps) on 16 vCPUs (AMD EPYC), summing to 10 min.", "r²SCAN single point, 10 runs: from 34 s (32 atoms, 49 k-points, cell with vacuum) to 4.9 min (32 atoms, 42 k-points, cell with vacuum) on 16 vCPUs, summing to 19 min.", "Together these used 9.9 vCPU-hours.", "These runs were for 6 cuts of its faces together."]}}